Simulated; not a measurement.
{"formula": "Ba2Pd6InGe", "space_group": "C2/m", "property": "orbital make-up of the electronic states", "method": {"name": "r²SCAN, with Löwdin's projections of the states", "program": "our DFT code", "known_error": "In our tests on 61 crystals, our DFT code and VASP agreed within 0.05 eV on a centre and 1 point on a share nine times in ten, but another choice of orbitals often changes a share by 10 to 60% of itself, and typically moves a centre by 0.1 eV, or by 0.3 for an early metal's d and 0.7 for a metal's p."}, "notes": ["Our DFT code projects the states on free atoms' orbitals, made orthogonal by Löwdin's method, and our own script averages over energy, so counts and shares are approximate.", "A shell's centre is the mean energy of the middle 80% of its filled states, over all its element's atoms, and its marks are the means around their 10% and 90% points. Its count includes its share of the bonds, so a formally empty shell has one too.", "Energies are from the Fermi level, and states are counted down to −12 eV, or −17 for Ba 5p, In 5s, In 5p, Ge 4s and Ge 4p. A shell may have gaps between its marks, so its centre is a mean and needn't be a level. Weight in a distant band can pull a mark far out, and the centre too.", "Densities of states are of both spins, and are converged to about 5%, except beside narrow peaks and in dips. Those at the Fermi level are averaged over about 0.1 eV, so beside a steep edge they take in its tail.", "The rest of the states lies in shells that aren't named, such as most elements' outer s, or in no orbital, as between the atoms. Most metals' empty p shells aren't projected on, so their neighbours' counts and shares take in part of that weight.", "The empty d shell of Ba is projected on for the shares, and not for the counts.", "The d shell of Ba is wide enough to take in part of the neighbours' states, so its weight at the Fermi level can be too high.", "These states are calculated without spin–orbit coupling, which would split Ba 5p and In 5p."], "values": {"filled_shells": {"Ba 5p": {"electrons_per_atom": 6.0, "centre_eV": -13.63, "lower_mark_eV": -13.7, "upper_mark_eV": -13.3}, "Pd 4d": {"electrons_per_atom": 9.5, "centre_eV": -2.81, "lower_mark_eV": -4.3, "upper_mark_eV": -1.6}, "In 5s": {"electrons_per_atom": 1.3, "centre_eV": -6.07, "lower_mark_eV": -6.9, "upper_mark_eV": -2.3}, "In 5p": {"electrons_per_atom": 2.3, "centre_eV": -2.49, "lower_mark_eV": -5.3, "upper_mark_eV": -0.6}, "Ge 4s": {"electrons_per_atom": 1.4, "centre_eV": -9.27, "lower_mark_eV": -9.8, "upper_mark_eV": -4.0}, "Ge 4p": {"electrons_per_atom": 3.0, "centre_eV": -3.28, "lower_mark_eV": -5.5, "upper_mark_eV": -0.6}}, "states_at_the_fermi_level_per_eV_per_atom": 0.36, "mean_states_per_eV_per_atom_in_ranges_from_the_fermi_level": {"−1.5 to 0 eV": 0.51, "−0.3 to 0 eV": 0.25, "0 to 0.3 eV": 0.41, "0 to 1.5 eV": 0.43}, "shares_at_the_fermi_level_percent": {"Pd 4d": 32, "Ge 4p": 19, "In 5p": 13, "Ba 5d": 12, "In 5s": 1, "Ge 4s": 1, "the rest": 22}, "states_at_the_fermi_level_per_eV_per_atom_of_its_element": {"Ba 5d": 0.22, "Pd 4d": 0.19, "In 5s": 0.042, "In 5p": 0.48, "Ge 4s": 0.033, "Ge 4p": 0.67}}, "structure": {"cell": {"a": 12.28, "b": 5.732, "c": 8.498, "beta": 129.98}, "sites": [["Ba", "4i", 0.25, 0, 0.7957], ["Pd", "4i", 0.2518, 0, 0.3851], ["Pd", "8j", 0.0276, 0.2464, 0.2928], ["In", "2a", 0, 0, 0], ["Ge", "2d", 0, 0.5, 0.5]], "relaxed_in": "r²SCAN", "starting_structure": "a calculated one from the Alexandria database"}, "ground_state": {"method": "r²SCAN", "program": "our DFT code", "energy_above_hull_meV_per_atom": 43, "magnetic_order": "none"}, "notes_on_the_results": {"notes": ["Within 1.5 eV of the Fermi level the density of states, per eV and atom and averaged over about 0.1 eV, is highest (1.27) at the lower end of that range. Within 1.5 eV of the Fermi level it is lowest (0.20) at −0.25 eV."]}, "run_times": {"this_property": ["Our DFT code, r²SCAN single point with density of states, 2 runs (10 atoms, 7×7×7 k-mesh, 14×14×14 k-mesh for the density of states): 2.2 to 2.5 min each on 16 vCPUs (Intel Xeon).", "Of these, the runs added for the analysis of the shells (methods run: r²SCAN) used 35 vCPU-minutes.", "Of these, the runs added for the analysis of the Fermi level (methods run: r²SCAN) used 41 vCPU-minutes.", "A calculation may also rest on runs that weren't added for it."]}}